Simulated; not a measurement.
{"formula": "YScSe3", "space_group": "R3", "property": "lattice thermal conductivity", "of": {"temperature_K": 300}, "method": {"name": "the phonons' Boltzmann equation with three-phonon, four-phonon and isotope scattering, and wave-like tunnelling between branches, on forces from r²SCAN+rVV10", "program": "The DFT code, phono3py 4.13 and FourPhonon 1.3, with our own scripts for the force constants", "known_error": "In our test of r²SCAN near 300 K on 44 crystals that are bonded in three dimensions, it lay typically 13% above single crystals' measured values and 50% above polycrystals', and one in ten was off by a factor of 2."}, "notes": ["Y and Sc are ordered here on sites with like surroundings, over which a real sample may mix them at random. The conductivity is the ordered model's. Scattering by disorder is left out, so the disordered alloy's may be several times lower, above all where it mixes unlike masses.", "The conductivity is a mean over directions, for the perfect lattice as it is at 0 K, whether or not that survives to this temperature.", "The force constants were fitted to the forces in 142 randomly displaced supercells, with Born charges found by perturbation theory with r²SCAN.", "The strongest bonds set the cubic forces' share, which says little of a loosely held atom.", "The carriers' medians are weighted by the heat that each mode carries, and that of the free path needn't be the product of the other two. These medians follow whichever modes still carry the heat, so more scattering can raise them.", "Branches are counted from the lowest at each wavevector.", "The phonons' mesh has 1,089 wavevectors, and a listed mode's share of the heat is that of all its equivalent wavevectors together. The modes nearest Γ also stand for the longer waves that the mesh misses, so their shares, and those of the lowest frequencies, depend on the mesh.", "Tunnelling between branches is in the conductivity, and is left out of the shares of the heat and of the medians.", "An element's sites are numbered in the order in which the structure lists them.", "Wavevectors q are in the reciprocal axes of the conventional cell.", "The remaining notes are on the crystal's structure and ground state.", "The gap in r²SCAN+rVV10 is typically 20 to 30% too narrow, by our tests."], "values": {"conductivity_W_per_m_K": 3.3, "conductivity_by_axis_W_per_m_K": {"a": 3.5, "b": 3.5, "c": 2.8}, "isotopically_pure_conductivity_W_per_m_K": 3.3, "conductivity_in_100_nm_grains_W_per_m_K": 2.0, "conductivity_by_axis_within_one_100_nm_grain_W_per_m_K": {"a": 2.1, "b": 2.1, "c": 1.7}, "frequency_below_which_heat_is_carried_in_100_nm_grains_cm-1": {"50%": 50, "90%": 134}, "percent_of_heat_by_the_lowest_three_branches_in_100_nm_grains": 72, "lattice_thermal_diffusivity_mm2_per_s": 2.2, "isochoric_heat_capacity_MJ_per_m3_K": 1.48, "heat_carriers": {"median_free_path_nm": 55, "median_speed_km_per_s": 2.4, "median_lifetime_ps": 20, "percent_of_heat_capacity_that_carries_half_the_heat": 0.64}, "frequency_below_which_heat_is_carried_cm-1": {"50%": 39, "90%": 94}, "percent_of_heat_by_frequency_cm-1": {"0 to 20": 15, "20 to 40": 36, "40 to 60": 27, "60 to 80": 10, "80 to 100": 4, "100 to 120": 1, "120 to 140": 2, "140 to 160": 2, "over 160": 3}, "percent_of_heat_by_branch": {"1": 23, "2": 27, "3": 33, "4": 4, "5": 2, "6": 1, "7 to 30": 10}, "modes_that_carry_the_most_heat": [{"branch": 3, "at": "q = (1/11, 0, 0)", "equivalent_wavevectors": 6, "frequency_cm-1": 23, "speed_km_per_s": 4.5, "lifetime_ps": 100, "percent_of_heat": 9.0}, {"branch": 2, "at": "q = (1/11, 0, 0)", "equivalent_wavevectors": 6, "frequency_cm-1": 13, "speed_km_per_s": 2.6, "lifetime_ps": 120, "percent_of_heat": 3.7}, {"branch": 1, "at": "q = (1/11, 0, 1/3)", "equivalent_wavevectors": 6, "frequency_cm-1": 19, "speed_km_per_s": 2.4, "lifetime_ps": 140, "percent_of_heat": 3.5}, {"branch": 3, "at": "q = (0, 0, 1/3)", "equivalent_wavevectors": 2, "frequency_cm-1": 25, "speed_km_per_s": 4.2, "lifetime_ps": 88, "percent_of_heat": 3.2}, {"branch": 3, "at": "q = (1/11, 1/11, 0)", "equivalent_wavevectors": 6, "frequency_cm-1": 39, "speed_km_per_s": 4.3, "lifetime_ps": 39, "percent_of_heat": 2.6}, {"branch": 3, "at": "q = (1/11, 0, 1/3)", "equivalent_wavevectors": 6, "frequency_cm-1": 33, "speed_km_per_s": 4.1, "lifetime_ps": 28, "percent_of_heat": 2.1}, {"branch": 3, "at": "q = (2/11, 0, 0)", "equivalent_wavevectors": 6, "frequency_cm-1": 44, "speed_km_per_s": 4.1, "lifetime_ps": 34, "percent_of_heat": 1.9}, {"branch": 1, "at": "q = (0, 1/11, 1/3)", "equivalent_wavevectors": 6, "frequency_cm-1": 19, "speed_km_per_s": 2.4, "lifetime_ps": 76, "percent_of_heat": 1.9}], "heat_capacity_weighted_anharmonic_linewidth_percent_of_frequency": 1.5, "cubic_forces_at_classical_thermal_displacements_percent_of_harmonic": 18, "four_phonon_percent_of_heat_carrying_phonons_scattering": 4, "tunnelling_percent_of_conductivity": 5}, "structure": {"cell": {"a": 6.942, "c": 19.097}, "sites": [["Y", "3a", 0, 0, 0], ["Y", "3a", 0, 0, 0.3099], ["Sc", "3a", 0, 0, 0.4943], ["Sc", "3a", 0, 0, 0.6736], ["Se", "9b", 0.0085, 0.6883, 0.4106], ["Se", "9b", 0.017, 0.3716, 0.2466]], "relaxed_in": "r²SCAN+rVV10", "starting_structure": "a calculated one from the Alexandria database"}, "ground_state": {"method": "r²SCAN+rVV10", "program": "dft", "energy_above_hull_meV_per_atom": 38, "magnetic_order": "none"}, "notes_on_the_results": {"notes": ["The conductivity would be 4% higher without four-phonon scattering, and unchanged in the relaxation-time approximation.", "Our own correction for the longest sound waves, which phono3py's mesh samples poorly, gives 13% of the conductivity.", "The grains' walls are taken to scatter every phonon. The conductivity in grains includes 0.15 W/(m K) of tunnelling, which was calculated again with the walls' scattering added to the modes' widths. The values by axis within one grain include tunnelling.", "Tunnelling isn't calculated again for the mean values without four-phonon scattering and with one isotope of each element, but is held at 0.15 W/(m K).", "By the fitted force constants, the lowest optical mode at Γ is 74 cm⁻¹, with 50% of its kinetic energy on Se (28% on Se2 and 22% on Se1) and 48% on Y (33% on Y1 and 15% on Y2); and the lowest mode of the waves that double the cell, at q = (0, 1/2, 1), is 45 cm⁻¹, with 54% of its kinetic energy on Se (29% on Se2 and 25% on Se1), 35% on Y (31% on Y1) and 11% on Sc. A mode can be low because its atoms are heavy, so these shares needn't show which atom is held most loosely.", "A separate calculation of its harmonic spectrum, by frozen waves, found no imaginary mode at its own wavevectors."]}, "run_times": {"this_property": ["Drawing of randomly displaced supercells: 1 s on 4 vCPUs (AMD EPYC).", "r²SCAN+rVV10 single point, 146 runs: from 5 s (30 atoms, 9 k-points) to 51 s (40 atoms, 12 k-points) on 16 vCPUs, summing to 52 min.", "r²SCAN DFPT permittivity and Born charges with their ground state (10 atoms, 4×4×4 k-mesh, further k-points of its own for the field's response): 78 s on 16 vCPUs (Intel Xeon).", "phono3py and FourPhonon, phonon Boltzmann transport with three-phonon scattering and randomly sampled four-phonon processes, after a fit of force constants to given forces (10 atoms, 1,089 three-phonon q-points): 4.7 min on 16 vCPUs (Intel Xeon).", "Together these used 16 vCPU-hours."]}}